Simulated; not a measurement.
{"formula": "ZnS", "space_group": "P6_3mc", "property": "a calculation that gave no result", "of": {"calculation": "a search for hops corrected by DFT", "settings": {"ion": "Zn", "by": "vacancy", "directions": 1}}, "method": {"name": "a search for hops corrected by DFT, for the crystal as relaxed in r²SCAN", "program": "UPET 0.3.1, and the DFT code"}, "notes": ["The remaining notes are on the crystal's structure and ground state.", "The gap in r²SCAN is typically 20 to 30% too narrow, by our tests."], "structure": {"cell": {"a": 3.806, "c": 6.245}, "sites": [["Zn", "2b", "1/3", "2/3", 0], ["S", "2b", "1/3", "2/3", 0.3743]], "relaxed_in": "r²SCAN", "starting_structure": "a measured one from the Crystallography Open Database"}, "ground_state": {"method": "r²SCAN", "program": "dft", "energy_above_hull_meV_per_atom": 0, "magnetic_order": "none"}, "notes_on_the_results": {"notes": ["No barrier is given for Zn by vacancies, since DFT didn't settle the saddle in 10 steps from the learned potential's structure. The search ran in the learned potential PET-MAD, in a supercell of 48 atoms that repeats every 9.8 Å, with the crystal's lattice held. The vacancy is made by removing Zn²⁺, against a uniform background charge. Energies are counted from the vacancy's lowest form, and the potential's values, in the same supercell, are in brackets. Those come from structures that the potential relaxed and DFT didn't. The hop calculated in r²SCAN is one of 3.81 Å along a, with its saddle at 0.12 eV (0.53). DFT's steps broke off before they had settled the saddle at 0.12 eV, so that energy is only the last step's, and is no result. The potential's own energies, on structures that it relaxed and DFT didn't, give 0.53 eV in this supercell. Taken as they stand, DFT's give a path in the ab plane at 0.12 eV. That figure comes from a run that broke down, so it is no result. The potential's own figures are also in doubt, since the top of a hop that may decide the barrier changes from 0.53 to 0.94 eV between supercells of 48 and 192 atoms. Within one search, any second potential only recalculates the energies, with no atom moved, and its figures aren't given here."]}, "run_times": {"this_calculation": ["The learned potential PET-MAD, relaxations and nudged elastic bands for a vacancy's hops (47 atoms, at least 2 paths, minima and saddles relaxed again with 191 atoms): 5.0 min on 16 vCPUs (AMD EPYC).", "The learned potential PET-MAD, finite-difference Hessian to precondition DFT's steps, 2 runs (47 atoms): 38 s each on 4 vCPUs (AMD EPYC).", "r²SCAN single point, 13 runs (47 atoms, 1 k-point, charged cell): 24 to 31 s each on 4 vCPUs (Intel Xeon), summing to 5.7 min.", "Together these used 1.8 vCPU-hours."]}}